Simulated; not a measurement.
{"formula": "Sr2Pd3ZnAl4", "space_group": "P-4m2", "property": "optical response and colour of a metal", "method": {"name": "r²SCAN", "program": "dft", "known_error": "In our tests on 21 metals, its reflectance near 633 nm missed the measured one by 4 percentage points in the median, but by 19 to 28 in copper, TiN and AuAl₂, and in an earlier test by 38 in VN."}, "notes": ["The spectrum is that of independent particles, without local fields or spin–orbit coupling. The free electrons' damping isn't calculated, but taken as 0.1 eV. The transitions between bands are smeared by 0.1 eV, and their lifetimes, which would smooth peaks and dips, are left out.", "A reflectance is a flat surface's at normal incidence, and the colour is that of its mirror reflection in daylight. They and ε are means over polarisations. The film is free-standing and has that mean ε, and the sunlight is AM1.5G. The sphere is far smaller than the wavelength, and a value for a range is a mean over photon energy.", "The lowest plasmon is taken as the first energy at which ε₁ rises through zero with an ε₂ under 2, or under 5 if that zero is sharp. The strongest peak of energy loss can lie far higher. Over 8 eV ε₁ often grazes zero, so the plasmon can be many eV wide, and another zero could have counted. Its energy hasn't been tested against measurement."], "structure": {"cell": {"a": 4.432, "c": 10.295}, "sites": [["Sr", "2g", 0, 0.5, 0.2447], ["Pd", "1a", 0, 0, 0], ["Pd", "2g", 0, 0.5, 0.6256], ["Zn", "1b", 0.5, 0.5, 0], ["Al", "1c", 0.5, 0.5, 0.5], ["Al", "1d", 0, 0, 0.5], ["Al", "2g", 0, 0.5, 0.8758]], "relaxed_in": "r²SCAN", "starting_structure": "a calculated one from the Alexandria database"}, "values": {"unscreened_plasma_energy_of_free_electrons_eV": 4.88, "least_unscreened_plasma_energy_over_polarisations_eV": 3.65, "polarisation_of_plasmon_and_onset": "across c", "lowest_plasmon_eV": 11.88, "interband_onset_eV": null, "reflectance_percent": {"450 nm": 64, "550 nm": 72, "633 nm": 71, "650 nm": 71}, "permittivity_at_633_nm": {"ε1": -13, "ε2": 13}, "interband_ε2": {"0.5 eV": 110, "0.75 eV": 50, "1 eV": 35, "1.25 eV": 25, "1.5 eV": 18, "2 eV": 12, "3 eV": 4.3, "5 eV": 5.1}, "plasmonic_quality_−ε1/ε2_at_633_nm": 1.0, "colour_CIELAB": {"L*": 88, "a*": -3, "b*": 7, "C*": 8}, "sunlight_absorbed_by_an_opaque_piece_percent": 27, "daylight_through_a_10_nm_film_percent": 35, "width_of_hyperbolic_range_eV": 0.0, "absorption_of_a_small_sphere_in_water_um2_per_um3": {"400 to 700 nm": 32, "700 to 1350 nm": 3.9}, "mean_interband_ε2_from_800_to_2500_nm": 41}, "ground_state": {"method": "r²SCAN", "program": "dft", "energy_above_hull_meV_per_atom": 49, "magnetic_order": "none"}, "notes_on_the_results": {"notes": ["The free electrons' plasma energy is 4.88 eV (5.4 across c and 3.7 along c). The plasmon is given for light polarised across c, where the crystal conducts best. With the transitions between bands, the lowest plasmon lies at 11.88 eV, where that polarisation's ε₁ rises through zero and ε₂, with the free electrons' part, is 1.0.", "Up to 8 eV, the mean ε₂ of the transitions between bands has a local peak of 5.5 at 4.4 eV. For light polarised across c, the ε₂ of the transitions between bands is already over 1 at 0.3 eV, the lowest energy that is looked at, so no onset is given. A clear window, in which it stays under 1 just above the plasmon, is looked for only where the plasmon lies under 5 eV.", "At 633 nm, depending on the polarisation, it reflects 68% across c and 77% along c, a contrast of 9 points.", "The absorption of a small sphere of it in water has no strong, clear peak between 0.5 and 5 eV, but rises to 85 μm² per μm³ by 5 eV. The sphere's plasmon needs ε₁ near −3.5 and a small ε₂.", "From 3.81 eV to 4.44 eV, ε₁ is negative for one polarisation and positive for another. But to count as hyperbolic it has to be larger in size than ε₂ in both, and no such range is 0.05 eV wide. Within that stretch it comes nearest at 4.03 eV, where ε is −0.90 + 4.4i across c and 1.0 + 5.1i along c."]}, "run_times": {"this_property": ["r²SCAN single point with independent-particle optics (10 atoms, 294 k-points, 147-point k-mesh for the optics, 137 bands, k·p interpolation between the k-points): 2.2 min on 4 vCPUs (Intel Xeon)."]}}